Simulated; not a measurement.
{"formula": "SrCuGaGe2", "space_group": "I-4m2", "property": "optical response and colour of a metal", "method": {"name": "r²SCAN", "program": "dft", "known_error": "In our tests on 21 metals, its reflectance near 633 nm missed the measured one by 4 percentage points in the median, but by 19 to 28 in copper, TiN and AuAl₂, and in an earlier test by 38 in VN."}, "notes": ["The spectrum is that of independent particles, without local fields or spin–orbit coupling. The free electrons' damping isn't calculated, but taken as 0.1 eV. The transitions between bands are smeared by 0.1 eV, and their lifetimes, which would smooth peaks and dips, are left out.", "A reflectance is a flat surface's at normal incidence, and the colour is that of its mirror reflection in daylight. They and ε are means over polarisations. The film is free-standing and has that mean ε, and the sunlight is AM1.5G. The sphere is far smaller than the wavelength, and a value for a range is a mean over photon energy.", "r²SCAN puts the filled d bands of Cu too high, so any transitions from them begin too low, in a true metal by some tenths of an eV.", "The lowest plasmon is taken as the first energy at which ε₁ rises through zero with an ε₂ under 2, or under 5 if that zero is sharp. The strongest peak of energy loss can lie far higher. Over 8 eV ε₁ often grazes zero, so the plasmon can be many eV wide, and another zero could have counted. Its energy hasn't been tested against measurement."], "values": {"unscreened_plasma_energy_of_free_electrons_eV": 3.3, "least_unscreened_plasma_energy_over_polarisations_eV": 2.88, "polarisation_of_plasmon_and_onset": "across c", "lowest_plasmon_eV": 13.93, "interband_onset_eV": null, "reflectance_percent": {"450 nm": 56, "550 nm": 56, "633 nm": 52, "650 nm": 51}, "permittivity_at_633_nm": {"ε1": 8.6, "ε2": 22}, "interband_ε2": {"0.5 eV": 74, "0.75 eV": 29, "1 eV": 20, "1.25 eV": 18, "1.5 eV": 19, "2 eV": 23, "3 eV": 15, "5 eV": 7.9}, "colour_CIELAB": {"L*": 79, "a*": -4, "b*": 0, "C*": 4}, "sunlight_absorbed_by_an_opaque_piece_percent": 45, "daylight_through_a_10_nm_film_percent": 17, "width_of_hyperbolic_range_eV": 0.0, "absorption_of_a_small_sphere_in_water_um2_per_um3": {"400 to 700 nm": 12, "700 to 1350 nm": 6.2}, "mean_interband_ε2_from_800_to_2500_nm": 27}, "structure": {"cell": {"a": 4.367, "c": 10.376}, "sites": [["Sr", "2a", 0, 0, 0], ["Cu", "2c", 0, 0.5, 0.25], ["Ga", "2d", 0, 0.5, 0.75], ["Ge", "4e", 0, 0, 0.3784]], "relaxed_in": "r²SCAN", "starting_structure": "a calculated one from the Alexandria database"}, "ground_state": {"method": "r²SCAN", "program": "dft", "energy_above_hull_meV_per_atom": 48, "magnetic_order": "none"}, "notes_on_the_results": {"notes": ["The free electrons' plasma energy is 3.30 eV (3.5 across c and 2.9 along c). The plasmon is given for light polarised across c, where the crystal conducts best. That polarisation's ε₁ first rises through zero at 1.35 eV, but with an ε₂ of 13 that is too damped to count as a plasmon. The lowest zero that is sharp, or has little loss, is the plasmon at 13.93 eV.", "Up to 8 eV, the mean ε₂ of the transitions between bands has a local peak of 26 at 2.3 eV. For light polarised across c, the ε₂ of the transitions between bands is already over 1 at 0.3 eV, the lowest energy that is looked at, so no onset is given. A clear window, in which it stays under 1 just above the plasmon, is looked for only where the plasmon lies under 5 eV.", "At 633 nm, by axis, ε is 13 + 18i across c and −1.1 + 31i along c. Depending on the polarisation, it reflects 47% across c and 61% along c, a contrast of 14 points.", "Between 0.5 and 5 eV, a small sphere of it in water absorbs with its most prominent peak at 1.36 eV, where its cross-section for each volume is 8.1 μm² per μm³ and ε is 0.29 + 13i for the polarisation that absorbs most. By 5 eV that cross-section has risen further, to 67. The sphere's plasmon needs ε₁ near −3.5 and a small ε₂.", "From 0.59 eV to 1.35 eV, ε₁ is negative for one polarisation and positive for another, and that is the widest of several such stretches. But to count as hyperbolic it has to be larger in size than ε₂ in both, and no such range is 0.05 eV wide. Within that stretch it comes nearest at 0.76 eV, where ε is −35 + 37i across c and 16 + 16i along c."]}, "run_times": {"this_property": ["r²SCAN single point with independent-particle optics (5 atoms, 600 k-points, 72 bands, k·p interpolation between the k-points): 51 s on 4 vCPUs (AMD EPYC)."]}}